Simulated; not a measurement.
{"material": "amorphous As₁₇Se₅₅Te₂₈", "family": "infrared chalcogenide glasses", "design": {"base": "Se", "second": "Te", "second_percent": 28, "third": "As", "third_percent": 17, "fourth": null, "fourth_percent": 0}, "nominal_atomic_percent": {"As": 17.0, "Se": 55.0, "Te": 28.0}, "method": "One cell of this glass. A learned potential (a NEP) made a melt of about 100 atoms at 1400 K. The DFT code then cooled it on r²SCAN+rVV10's own forces, from 1200 to 300 K at 14 K/ps under 0.3 GPa, at Γ, with large-core PAW datasets, a cutoff of 300 eV, a smearing of 0.15 eV, steps of 10 fs and a loose convergence of the electrons. It then relaxed the atoms and the volume at 0 K, with its usual datasets. One cell's values scatter about the glass's. The load was chosen to bring six trial glasses near their measured densities when a learned potential cooled them. So fast a quench leaves more disorder than a real glass has, and the composition may really crystallise or unmix. The DFT code calculated the cells in r²SCAN+rVV10 at Γ, without spin. A cell counts as relaxed if no force is over 0.15 eV/Å. A learned potential proposes how the ions follow a strain or a field, and directions in which it slides are pinned. That can leave one cell's modulus a fifth too high. The moduli are Voigt's averages, an upper bound. Neighbours are counted within 0.4 Å of the sum of their covalent radii but not across four-membered rings, and their means are over the atoms. The mean bond length averages each kind of bond's median. The formation energy is from the elements' crystals, in the same build and at the same cutoff but on their own k-meshes, with no correction. The electrons' responses are plain r²SCAN's. ε∞ and the Born charges are by perturbation theory, on a shifted 2×2×2 mesh. The spectrum is the DFT code's, of independent electrons on a 2×2×2 mesh, with the empty bands raised by HSE06's shift. Tauc's line is fitted where α is 100,000 to 400,000 per cm. The index is at 1550 nm, from that spectrum alone. The index leaves out the defects' absorption, below the Tauc gap or under 0.25 eV in r²SCAN. From that cut up to the foot of the range of Tauc's fit, or to 0.2 eV above the cut if that is higher, ε₂ is capped by a curve of Tauc's form, (1 − cut/E)², which is scaled to meet the spectrum there, so that ε₂ falls to zero with no step. That shape is a choice. The cut, and the share of ε₂ that the cap keeps, are the whole glass's. A nearly gapless cell's index can be a fifth from the others'. In plain r²SCAN this cell's gap is 0.93 eV at Γ, but 0.79 eV on the spectrum's mesh, so a gap at Γ overstates its band gap.", "check_against_measurements": "None of these values has been checked against measurements.", "atoms_in_the_cell": {"As": 18, "Se": 57, "Te": 29}, "density_g_per_cm3": 4.77, "youngs_modulus_gpa": null, "mean_coordination": 2.231, "mean_bond_length_angstrom": 2.513, "formation_energy_ev_per_atom": 0.04, "static_dielectric_constant": 16.409, "refractive_index": 3.142, "tauc_gap_ev": 1.15, "bulk_modulus_gpa": null, "shear_modulus_gpa": null, "electronic_dielectric_constant": 9.881, "hse06_gap_between_levels_at_gamma_ev": 1.337, "failures": [], "structure_relaxed_by_dft": {"cubic_cell_side_angstrom": 14.926, "positions_angstrom": {"As": [[2.745, 13.934, 10.056], [4.794, 12.515, 9.771], [8.811, 1.533, 2.274], [14.891, 13.61, 3.478], [6.124, 9.353, 8.679], [0.426, 10.244, 2.378], [8.72, 3.728, 13.566], [7.824, 8.513, 3.09], [11.339, 9.04, 4.335], [2.162, 5.435, 5.463], [5.78, 11.896, 14.529], [13.716, 0.544, 7.384], [5.495, 4.752, 14.009], [14.003, 3.639, 4.857], [10.62, 13.221, 3.375], [4.966, 7.342, 1.059], [5.284, 14.883, 12.703], [3.72, 3.366, 2.067]], "Se": [[3.708, 9.436, 0.703], [9.491, 11.592, 1.972], [9.845, 14.834, 7.391], [6.822, 2.841, 14.768], [4.958, 11.132, 1.728], [14.083, 7.896, 14.5], [6.694, 4.166, 6.834], [10.197, 6.643, 12.907], [12.16, 5.893, 8.798], [13.476, 4.583, 13.188], [3.285, 3.956, 14.731], [3.795, 9.142, 9.432], [14.269, 7.244, 3.345], [4.553, 1.048, 1.698], [5.652, 9.547, 6.289], [13.293, 6.474, 1.368], [5.128, 3.978, 11.752], [14.89, 5.31, 6.363], [1.305, 7.199, 13.889], [9.498, 10.315, 5.385], [6.568, 7.023, 8.635], [8.118, 6.685, 11.821], [11.609, 7.25, 5.858], [10.168, 1.845, 13.744], [4.428, 13.216, 6.441], [10.722, 2.992, 2.331], [7.063, 13.801, 0.367], [8.955, 0.535, 12.141], [0.131, 1.578, 5.667], [12.761, 11.864, 13.037], [9.115, 12.718, 14.893], [13.143, 0.373, 3.346], [7.252, 2.916, 3.517], [3.858, 13.211, 13.72], [12.793, 11.77, 6.991], [7.199, 6.412, 4.009], [0.656, 13.918, 1.135], [0.175, 10.91, 9.855], [3.463, 13.695, 4.329], [11.715, 14.432, 1.643], [13.624, 4.054, 9.325], [10.12, 7.998, 2.488], [3.705, 0.899, 11.194], [8.947, 14.837, 4.088], [3.794, 2.57, 5.306], [8.173, 2.714, 5.769], [4.43, 7.627, 12.876], [1.325, 11.71, 0.642], [7.193, 8.045, 0.762], [6.476, 13.497, 11.101], [4.893, 2.686, 7.353], [1.512, 2.535, 2.597], [13.568, 11.604, 3.198], [2.766, 7.401, 6.733], [9.586, 9.542, 7.637], [2.521, 0.338, 8.047], [11.84, 3.533, 5.864]], "Te": [[12.686, 0.687, 11.08], [1.12, 5.421, 11.961], [0.255, 11.196, 12.417], [8.105, 2.156, 10.383], [0.017, 3.264, 0.588], [9.026, 7.103, 7.411], [3.883, 6.164, 10.947], [10.828, 5.092, 4.077], [12.682, 7.672, 10.545], [5.232, 0.643, 4.118], [12.125, 3.529, 11.375], [1.142, 1.633, 13.597], [6.542, 11.871, 5.921], [9.568, 10.113, 11.07], [0.286, 8.355, 9.682], [10.149, 2.183, 8.585], [0.993, 9.18, 6.285], [1.813, 6.496, 3.036], [0.3, 1.059, 9.513], [2.244, 10.644, 4.275], [9.624, 13.071, 9.18], [7.218, 9.072, 12.121], [14.925, 13.183, 6.923], [11.326, 9.702, 13.211], [12.246, 12.092, 9.505], [4.816, 7.292, 3.742], [13.889, 14.872, 13.496], [10.082, 5.232, 0.251], [3.862, 10.737, 11.465]]}}, "notes_on_the_results": {"why_null": "Values of youngs_modulus_gpa, bulk_modulus_gpa and shear_modulus_gpa that aren't known to be sound are left out."}, "run_times": ["melt and quench on a learned NEP in LAMMPS, and an anneal on PET-MAD-S 1.6, of which only 4 hot melts are used here, 6 runs (96 to 104 atoms): 1,053 to 1,174 s each on 4 vCPUs (AMD EPYC).", "r²SCAN+rVV10 dynamics in the DFT code, for one of a quench's four stages, 16 runs (96 to 104 atoms): 176 to 301 s each on one H100.", "r²SCAN+rVV10 relaxation, 4 runs (96 to 104 atoms): 573 to 909 s each on 8 vCPUs (Intel Xeon).", "r²SCAN optical spectrum and HSE06 levels in the DFT code, 4 runs (96 to 104 atoms): 170 to 584 s each on 16 vCPUs (AMD EPYC, Intel Xeon).", "r²SCAN+rVV10 elastic constants in the DFT code, with the ions' moves proposed by the learned potential PET-MAD-S 1.6, 4 runs (96 to 104 atoms): 195 to 774 s each on 16 vCPUs (AMD EPYC, Intel Xeon).", "r²SCAN response to a field in the DFT code, 4 runs (96 to 104 atoms): 20 to 23 s each on one H100.", "r²SCAN+rVV10 force constants in the DFT code, along moves proposed by the learned potential PET-MAD-S 1.6, 4 runs (96 to 104 atoms): 198 to 248 s each on 16 vCPUs (AMD EPYC, Intel Xeon)."]}